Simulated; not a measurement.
{"formula": "MnCu2Au6", "space_group": "C2/m", "property": "orbital make-up of the electronic states", "method": {"name": "r²SCAN, with Löwdin's projections of the states", "program": "our DFT code", "known_error": "In our tests on 61 crystals, our DFT code and VASP agreed within 0.05 eV on a centre and 1 point on a share nine times in ten, but another choice of orbitals often changes a share by 10 to 60% of itself, and typically moves a centre by 0.1 eV, or by 0.3 for an early metal's d and 0.7 for a metal's p."}, "notes": ["Our DFT code projects the states on free atoms' orbitals, made orthogonal by Löwdin's method, and our own script averages over energy, so counts and shares are approximate.", "A shell's centre is the mean energy of the middle 80% of its filled states, over all its element's atoms, and its marks are the means around their 10% and 90% points. Its count includes its share of the bonds, so a formally empty shell has one too.", "Energies are from the Fermi level, and states are counted down to −12 eV. A shell may have gaps between its marks, so its centre is a mean and needn't be a level. Weight in a distant band can pull a mark far out, and the centre too.", "Densities of states are of both spins, and are converged to about 5%, except beside narrow peaks and in dips. Those at the Fermi level are averaged over about 0.1 eV, so beside a steep edge they take in its tail.", "These states are calculated without spin–orbit coupling, which would split Au 5d.", "The remaining notes are on the crystal's structure and ground state.", "r²SCAN can give a metal moments that are too large, or that the real one lacks, and can choose the wrong order."], "caution": "Some of these results are doubtful; see the notes after them.", "structure": {"cell": {"a": 8.735, "b": 4.069, "c": 8.423, "beta": 105.18}, "sites": [["Mn", "2a", 0, 0, 0], ["Cu", "4i", 0.3284, 0, 0.7731], ["Au", "4i", 0.0012, 0, 0.3186], ["Au", "4i", 0.3327, 0, 0.4423], ["Au", "4i", 0.3373, 0, 0.1002]], "relaxed_in": "r²SCAN", "starting_structure": "a calculated one from the Alexandria database"}, "values": {"filled_shells": {"Mn 3d": {"electrons_per_atom": 5.5, "centre_eV": -3.51, "lower_mark_eV": -5.7, "upper_mark_eV": -1.9}, "Cu 3d": {"electrons_per_atom": 9.8, "centre_eV": -2.46, "lower_mark_eV": -4.2, "upper_mark_eV": -1.8}, "Au 5d": {"electrons_per_atom": 9.7, "centre_eV": -4.69, "lower_mark_eV": -6.5, "upper_mark_eV": -2.5}}, "states_at_the_fermi_level_per_eV_per_atom": 0.29, "mean_states_per_eV_per_atom_in_ranges_from_the_fermi_level": {"−1.5 to 0 eV": 0.32, "−0.3 to 0 eV": 0.29, "0 to 0.3 eV": 0.28, "0 to 1.5 eV": 0.33}, "shares_at_the_fermi_level_percent": {"Au 5d": 17, "Mn 3d": 11, "Cu 3d": 8, "the rest": 64}, "states_at_the_fermi_level_per_eV_per_atom_of_its_element": {"Mn 3d": 0.28, "Cu 3d": 0.1, "Au 5d": 0.075}}, "ground_state": {"method": "r²SCAN", "program": "our DFT code", "energy_above_hull_meV_per_atom": 37, "magnetic_order": "antiferromagnetic"}, "notes_on_the_results": {"notes": ["Within 1.5 eV of the Fermi level the density of states, per eV and atom and averaged over about 0.1 eV, is highest (0.43) at +1.40 eV. Within 1.5 eV of the Fermi level it is lowest (0.27) at +0.20 eV.", "The rest of the states lies in shells that aren't named, such as most elements' outer s, or in no orbital, as between the atoms. At the Fermi level it is so large that the named shells are a poor description. Most metals' empty p shells aren't projected on, so their neighbours' counts and shares take in part of that weight."]}, "run_times": {"this_property": ["Our DFT code, r²SCAN single point with density of states (18 atoms, 10×10×10 k-mesh, 18×18×18 k-mesh for the density of states, spin-polarised): 9.1 min on 16 vCPUs (AMD EPYC)."]}}